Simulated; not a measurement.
{"title": "GeH₃* → GeH₂* + H*, at the two atoms of one dimer (Si–GeH₃ and Si–H) on Si(001)-2×1, with one C atom just under the site", "sort": "decomposition of an adsorbed fragment", "process": "epitaxy on Si from the vapour, or its doping, pretreatment or contamination", "equation": "GeH₃* → GeH₂* + H*", "surface": "Si(001)-2×1, with one C atom just under the site: rows of dimers, eight to a cell. It is clean but for the reacting site. The site is the two atoms of one dimer (Si and Si), of which the first bears GeH₃ and the second H. In the equation, * marks a group on the surface.", "series": [{"series": "decomposition of an adsorbed fragment, as a guest atom changes (reaction: GeH₃* → GeH₂* + H*; crystal: Si; face: (001)-2×1; cover of the other sites: none; other atom's group: H; at the two atoms of one dimer (Si–GeH₃ and Si–H))", "what_changes": "a guest atom", "here": "with one C atom just under the site"}, {"series": "decomposition of an adsorbed fragment, as the reaction changes (crystal: Si; face: (001)-2×1; cover of the other sites: none; site: the two atoms of one dimer; other atom's group: H; a guest atom: with one C atom just under the site)", "what_changes": "the reaction", "here": "GeH₃* → GeH₂* + H*, at the two atoms of one dimer (Si–GeH₃ and Si–H)"}], "method": {"slab": "The slab has 7 atomic layers, and was built at the bulk's r²SCAN+rVV10 lattice constants. Its lowest two layers are held, as is the underside's ending of H. The top's reconstruction and cover were chosen, and weren't tested against others. For this record DFT relaxed all but the 64 held atoms of the slab's 149 (GeSi₁₁₁CH₃₆), in a periodic cell of 15.37 by 15.37 Å at 90° (2.36 nm²) that is 25 Å high.", "dft": "Plane-wave PAW DFT in our DFT code, with a cutoff of 510 eV (around which the plane waves fade out), the single k-point (0.25, 0.25), Gaussian smearing of 0.02 eV and a dipole correction. Structures were converged on r²SCAN+rVV10's own forces, to 0.03 eV/Å unless a doubt says otherwise, by our optimiser, in which a learned potential only chooses the next point. Each energy is then a single point with a search for lower electronic states, magnetic ones included. The values in HSE06-D3(BJ), rev-vdW-DF2 and RPBE are such single points on r²SCAN+rVV10's structures, and not those methods' own minima or saddles. RPBE has no dispersion term, so can put a state that dispersion binds, as it does a large adsorbed molecule, far too high.", "search": "Paths were searched with the potential PET-MAD (PET-MAD-S 1.6, learned from r²SCAN without spin), with D3(BJ) added. From 13 choices of reacting atoms it relaxed 107 poses with the bonds half made, tried to climb from 17 of them to saddles, and drove the bonds from 26 other starts, and found 7 paths, repeats included. The choices were of these sorts: the group's H moves to a surface Si atom that is two bonds from its site, and its Ge atom bonds to a surface Si atom that is bonded to its site; the group's H moves to a surface Si atom that is two bonds from its site, and its Ge atom bonds to a surface Si atom that is two bonds from its site; the group's H moves to a surface Si atom that is two bonds from its site, and its Ge atom bonds to a surface Si atom that is three or more bonds from its site; the group's H moves to a surface Si atom that is three or more bonds from its site, and its Ge atom bonds to a surface Si atom that is bonded to its site; the group's H moves to a surface Si atom that is three or more bonds from its site, and its Ge atom bonds to a surface Si atom that is two bonds from its site; the group's H moves to a surface Si atom that is three or more bonds from its site, and its Ge atom bonds to a surface Si atom that is three or more bonds from its site. 2 of the lowest paths were then tried in DFT. The record gives one that runs downhill from the gas if there is one, and otherwise the lowest, preferring those without side reactions. Each saddle has a negative curvature in DFT, and was followed down on both sides. A lower path, or another reaction altogether, may exist.", "zero_point_terms": "They are harmonic, from the vibrations of 12 atoms at and around the reacting bonds, with all the others held. Each is for r²SCAN+rVV10's own states, and needn't suit a method whose value is between others.", "warnings": "The optimiser's points go through the program's interface for dynamics, which can warn of a trajectory's energy whenever the search jumps to an unrelated structure. A real change of electronic state at a given structure shows against its single point, and is then listed as a doubt."}, "known_errors": ["This sort of step missed our check against measurements. Against a barrier that we estimated from the measured lifetime of SiH₃ on Si(001) and an assumed prefactor, with zero-point terms added and the lowest of our mechanisms, r²SCAN+rVV10 was 0.34 eV too low (36% of its size). On the same structures the error was 0.34 eV (37%) in HSE06-D3(BJ), 0.53 eV (56%) in rev-vdW-DF2, 0.40 eV (43%) in RPBE.", "In 94 random steps of this kind, a second search with two to four times the tries found a path more than 0.1 eV lower, or one with no barrier, in 6, where barriers averaged 1.0 eV. Six slower ones hadn't ended, and neither search can find a mechanism that wasn't among its routes.", "On our structures, mostly of non-metals, VASP's single points repeated 133 of r²SCAN+rVV10's barriers to 0.008 eV on average (1% of their mean size), and 159 reaction energies to 0.012 eV (1%). A finer k-mesh moved such values by under 0.01 eV on average (under 1%), and by 0.17 eV at most.", "Energies are electronic ones, extrapolated to no smearing, with no zero-point, thermal or entropy terms and no spin–orbit coupling. They hold for this slab and coverage, and the slab's size wasn't varied for this case."], "doubts": ["Some of these results are doubtful; see the notes after them."], "reacting_bonds": {"site_and_mechanism": "the group's H moves to a surface Si atom that is three or more bonds from its site, and its Ge atom bonds to a surface Si atom that is two bonds from its site", "bonds_to_form": ["H148–Si8", "Ge146–Si7"], "bonds_to_break": ["Ge146–H148"]}, "outcome": "One saddle was found on the path.", "values": [{"quantity": "barrier, with further reactions", "definition": "The energy of the saddle less that of the surface before the step. It isn't that of the equation as written, since other bonds have changed too (in the saddle, Si7–H148 formed).", "eV": {"r²SCAN+rVV10": 0.7, "HSE06-D3(BJ)": 0.7, "rev-vdW-DF2": 0.69, "RPBE": 0.78}, "agreement": "The slab's 3 methods with dispersion span 0.01 eV, or 1% of r²SCAN+rVV10's value.", "zero_point_term_to_add_eV": {"r²SCAN+rVV10": -0.08}}, {"quantity": "reverse barrier, with further reactions", "definition": "The energy of the saddle less that of the path's end. It isn't that of the equation as written, since other bonds have changed too (in the saddle, Si7–H148 formed).", "eV": {"r²SCAN+rVV10": 2.31, "HSE06-D3(BJ)": 2.29, "rev-vdW-DF2": 2.13, "RPBE": 2.16}, "agreement": "The slab's 3 methods with dispersion span 0.18 eV, or 8% of r²SCAN+rVV10's value.", "zero_point_term_to_add_eV": {"r²SCAN+rVV10": -0.11}}, {"quantity": "reaction energy", "definition": "The energy of the path's end less that of the surface before the step. It's negative where the step releases energy. The product is the minimum in which this path ends, and may not be the lowest.", "eV": {"r²SCAN+rVV10": -1.61, "HSE06-D3(BJ)": -1.59, "rev-vdW-DF2": -1.44, "RPBE": -1.38}, "agreement": "The slab's 3 methods with dispersion agree on the sign, and span 0.17 eV, or 11% of r²SCAN+rVV10's value. RPBE, without dispersion, has the same sign as r²SCAN+rVV10.", "zero_point_term_to_add_eV": {"r²SCAN+rVV10": 0.03}}], "notes": ["A separate search over sites and conformers found no product of this equation alone that lies more than 0.05 eV below this path's.", "No rate is given, since the barrier or the vibrations that were calculated don't support one.", "HSE06-D3(BJ)'s values are less sure, since the program warned of the surface before the step, the saddle and the path's end (dispersion reference change)."], "states": {"about": "All of these are r²SCAN+rVV10's, unless a key names another method. An atom's number is its place in the cell, and a bonded neighbour is any atom within about 1.3 times the sum of the covalent radii, which at a saddle can be a mere contact. Energies count from the surface before the step, with any arriving gas far away. An imaginary wavenumber is from DFT's curvature along a direction that the optimiser's model gave, so its size is a lower limit. Stiff vibrations are the harmonic ones above 1300 cm⁻¹, of the atoms around the reacting bonds alone. Bader's charges are left out where their basins were doubtful, and on a slab with covalent bonds between like atoms, where their signs can mislead. Löwdin's are on another scale, and are too positive by the electrons that their orbitals miss, as their mean shows. A slab's gap and edges are those of the whole thin slab at its k-points, surface states and underside included, so they aren't the material's own. Those points omit Γ, so they can overstate even the slab's gap, and serve only to compare states. The dipole is the whole cell's, and is positive where its positive end is on top.", "in_order": [{"state": "the surface before the step", "is": "a minimum", "energy_eV": 0.0, "lengths_Å": {"H148–Si8": 4.25, "Ge146–Si7": 4.03, "Ge146–H148": 1.53}, "stiff_vibrations_per_cm": [2088, 2104, 2148], "bonded_neighbours_Å": {"Si7": "C23 1.93, Si8 2.34, Si19 2.37", "Si8": "Si7 2.34, Si24 2.37, Si20 2.40", "Ge146": "H149 1.52, H148 1.53, H147 1.53, Si11 2.38", "H148": "Ge146 1.53"}, "loewdin_charges_e": {"Si7": 0.48, "Si8": -0.15, "Ge146": 0.24, "H148": -0.03, "mean of all atoms": 0.04}, "gap_eV": {"r²SCAN+rVV10": 0.58, "HSE06-D3(BJ)": 0.95}, "band_edges_from_the_vacuum_eV": {"r²SCAN+rVV10": {"highest_filled": -5.26, "lowest_empty": -4.67}, "HSE06-D3(BJ)": {"highest_filled": -5.42, "lowest_empty": -4.47}}, "dipole_e_Å": -0.25}, {"state": "the path's start", "is": "a minimum", "energy_eV": -0.02, "lengths_Å": {"H148–Si8": 3.25, "Ge146–Si7": 3.12, "Ge146–H148": 1.66}, "other_bonds_since_the_reactants": "Si7–H148 formed"}, {"state": "the saddle", "is": "a saddle", "energy_eV": 0.7, "lengths_Å": {"H148–Si8": 2.01, "Ge146–Si7": 2.69, "Ge146–H148": 1.99}, "angles_deg": {"Ge146–H148–Si8": 156, "H148–Ge146–Si7": 39}, "imaginary_wavenumber_per_cm": 899, "stiff_vibrations_per_cm": [2044, 2113], "bonded_neighbours_Å": {"Si7": "H148 1.69, C23 1.96, Si19 2.42, Si8 2.46, Ge146 2.69", "Si8": "Si24 2.36, Si20 2.41, Si7 2.46", "Ge146": "H149 1.53, H147 1.54, Si11 2.40, Si7 2.69", "H148": "Si7 1.69"}, "loewdin_charges_e": {"Si7": 0.42, "Si8": -0.16, "Ge146": 0.25, "H148": 0.06, "mean of all atoms": 0.04}, "gap_eV": {"r²SCAN+rVV10": 0.6, "HSE06-D3(BJ)": 0.97}, "dipole_e_Å": -0.11}, {"state": "the path's end", "is": "a minimum", "energy_eV": -1.61, "lengths_Å": {"H148–Si8": 1.49, "Ge146–Si7": 2.42, "Ge146–H148": 3.97}, "stiff_vibrations_per_cm": [2072, 2121, 2162], "bonded_neighbours_Å": {"Si7": "C23 1.98, Ge146 2.42, Si8 2.43, Si19 2.44", "Si8": "H148 1.49, Si24 2.33, Si20 2.37, Si7 2.43", "Ge146": "H149 1.53, H147 1.53, Si11 2.42, Si7 2.42", "H148": "Si8 1.49"}, "loewdin_charges_e": {"Si7": 0.29, "Si8": 0.15, "Ge146": 0.17, "H148": -0.04, "mean of all atoms": 0.04}, "gap_eV": {"r²SCAN+rVV10": 0.62, "HSE06-D3(BJ)": 0.99}, "dipole_e_Å": -0.12}]}, "structures": {"about": "Positions in Å of the reacting groups and the atoms that hold them, with the vacuum along +z. The slab is periodic in its plane, so two bonded atoms may be printed a cell apart. The minima and saddles are r²SCAN+rVV10's.", "the path's start": "Si7 8.47 4.16 14.41; Si8 10.74 3.98 15.22; Si11 8.34 7.27 14.56; Si19 7.74 1.96 13.77; Si20 11.37 2.11 13.83; C23 7.95 5.75 13.40; Si24 11.38 5.68 13.69; Ge146 7.35 6.22 16.47; H147 5.82 6.18 16.58; H148 7.65 4.68 15.92; H149 7.98 6.22 17.86", "the saddle": "Si7 8.40 4.19 14.41; Si8 10.74 3.95 15.13; Si11 8.32 7.26 14.59; Si19 7.76 1.94 13.78; Si20 11.38 2.05 13.80; C23 7.94 5.78 13.36; Si24 11.36 5.71 13.67; Ge146 7.54 5.83 16.36; H147 6.05 5.47 16.30; H148 9.01 4.55 15.94; H149 7.99 5.87 17.81", "the path's end": "Si7 8.24 4.25 14.62; Si8 10.63 3.96 14.90; Si11 8.28 7.23 14.63; Si19 7.75 2.01 13.79; Si20 11.38 2.01 13.77; C23 7.93 5.75 13.37; Si24 11.39 5.77 13.65; Ge146 7.46 5.75 16.36; H147 5.94 5.76 16.49; H148 11.02 3.99 16.34; H149 8.08 5.76 17.76"}, "notes_on_the_results": {"doubts": ["By the saddle, Si7–H148 formed too. The equation doesn't show that, and the energies include it."]}, "run_times": ["relaxations with the learned potential PET-MAD and D3(BJ) (149 atoms): 83 s on 8 vCPUs (AMD EPYC).", "r²SCAN+rVV10 relaxation in our DFT code, with the learned potential PET-MAD choosing the steps, 12 runs (149 atoms): 65 to 781 s each on 16 vCPUs (AMD EPYC, Intel Xeon).", "r²SCAN+rVV10 single point in our DFT code, with a search for lower electronic states, 15 runs (149 atoms): 128 to 1,284 s each on 16 vCPUs (AMD EPYC, Intel Xeon).", "search for the step's paths with the learned potential PET-MAD and D3(BJ) (149 atoms): 4,299 s on 16 vCPUs (Intel Xeon).", "r²SCAN+rVV10 search for saddles and their ends in our DFT code, with the learned potential PET-MAD choosing the steps (149 atoms): 2,071 s on 16 vCPUs (AMD EPYC).", "rev-vdW-DF2 single point in our DFT code, with a search for lower electronic states (149 atoms): 82 s on 16 vCPUs (AMD EPYC).", "RPBE single point in our DFT code, with a search for lower electronic states (149 atoms): 54 s on 16 vCPUs (AMD EPYC).", "HSE06-D3(BJ) single point in our DFT code, with a search for lower electronic states (149 atoms): 24 s on one H200.", "rev-vdW-DF2 single points on 2 structures in our DFT code, with a search for lower electronic states (149 atoms): 134 s on 16 vCPUs (AMD EPYC).", "RPBE single points on 2 structures in our DFT code, with a search for lower electronic states (149 atoms): 150 s on 16 vCPUs (AMD EPYC).", "HSE06-D3(BJ) single points on 2 structures in our DFT code, with a search for lower electronic states (149 atoms): 46 s on one H200.", "r²SCAN+rVV10 force constants by finite differences in our DFT code, 3 runs (149 atoms): 854 to 993 s each on 16 vCPUs (AMD EPYC).", "search for the lowest product with the learned potential PET-MAD and D3(BJ) (149 atoms): 740 s on 16 vCPUs (AMD EPYC)."]}